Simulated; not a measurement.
{"formula": "Li(H2SeO3)(HSeO3)", "space_group": "Pc", "property": "an insulator's gap by self-consistent GW, the same whatever the starting functional", "method": {"name": "QSGW, starting from the crystal as relaxed in r²SCAN", "program": "VASP 6.6.1; our DFT code", "as_run": ["QSGW, by VASP on top of our DFT code's G₀W₀, on the structure that r²SCAN relaxed in our DFT code, without spin–orbit coupling or phonons. Starting from HSE06, the levels and orbitals are iterated in both G and the screening."], "by_quantity": ["band gap, least direct gap: QSGW"], "in_general": "Quasiparticle self-consistent GW iterates the levels and orbitals until they reproduce themselves, so it doesn't depend on the starting functional. Its screening lacks the attraction between electrons and holes and is too weak, so its gaps were 0.55 eV wider than measured ones on average over 154 crystals (Großmann and colleagues, 2025). Spin–orbit coupling and phonons, which both narrow gaps, are left out. Our DFT code calculates the first step and VASP the further cycles. Our own scripts extrapolate the first step in plane waves and k-points, add the cycles' change, corrected for their coarse mesh, and interpolate onto denser bands."}, "notes": ["QSGW, by VASP on top of our DFT code's G₀W₀, on the structure that r²SCAN relaxed in our DFT code, without spin–orbit coupling or phonons. Starting from HSE06, the levels and orbitals are iterated in both G and the screening."], "structure": {"cell": {"a": 5.46, "b": 7.935, "c": 7.137, "beta": 122.91}, "sites": [["Li", "2a", 0, 0.2395, 0], ["H", "2a", 0.0072, 0.392, 0.6063], ["H", "2a", 0.4996, 0.2269, 0.5605], ["H", "2a", 0.9039, 0.1485, 0.3317], ["Se", "2a", 0.33, 0.1008, 0.7752], ["Se", "2a", 0.6149, 0.3935, 0.2282], ["O", "2a", 0.0764, 0.0247, 0.5226], ["O", "2a", 0.171, 0.2724, 0.8038], ["O", "2a", 0.4164, 0.2904, 0.3009], ["O", "2a", 0.5792, 0.2045, 0.7204], ["O", "2a", 0.8094, 0.2291, 0.1973], ["O", "2a", 0.9015, 0.4801, 0.4811]], "relaxed_in": "r²SCAN", "starting_structure": "a measured one, of the deuterated compound, from the Crystallography Open Database"}, "values": {"band_gap_by_QSGW_in_eV": 8.63, "least_direct_gap_by_QSGW_in_eV": 8.68}, "notes_on_the_results": {"notes": ["Band gap by QSGW: 8.63 eV, indirect, from the zone-boundary point k = (0.5, 0, 0) to the zone-boundary point k = (0.5, 0.5, 0). The least direct gap is 8.68 eV, at the zone-boundary point k = (0.5, 0, 0). Here k is in the reciprocal axes of the conventional cell.", "Between the two edge states HSE06 gives a gap of 5.86 eV, one step of GW from it gives 7.72 and QSGW gives 8.63."], "on_the_method": {"caveats": ["The numerical error is about ±0.13 eV, its largest part from the cycles' k-mesh."], "uncertainty_of_the_calculation": {"band gap": "0.13 eV"}}}, "run_times": {"this_calculation": ["Our DFT code, G₀W₀@HSE06 quasiparticle energies with their ground state, 2 runs (24 atoms, 663 bands, 100 eV screening cutoff): 35 s (12 k-points) and 84 s (24 k-points) on 16 vCPUs (AMD EPYC).", "Our DFT code, G₀W₀@r²SCAN quasiparticle energies with their ground state, 3 runs (24 atoms, 4 k-points): from 13 s (663 bands, 100 eV screening cutoff) to 66 s (1,323 bands, 165 eV screening cutoff) on 4 vCPUs (AMD EPYC), summing to 1.8 min.", "Our DFT code, G₀W₀@r²SCAN quasiparticle energies with their ground state (24 atoms, 4 k-points, 2,545 bands, 260 eV screening cutoff): 2.2 min on 16 vCPUs (Intel Xeon).", "Our DFT code, r²SCAN single point with band energies (24 atoms, 40 k-points, bands at 13 k-points): 11 s on 4 vCPUs (AMD EPYC)."]}}